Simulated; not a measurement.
{"formula": "K3USn2Se6", "space_group": "C2/m", "property": "effective masses", "method": {"name": "r²SCAN+rVV10 without spin–orbit coupling or phonons, as the bare bands' conductivity masses, averaged over each edge's carriers at 300 K", "program": "The DFT code and BoltzTraP2 26.3.1"}, "notes": ["A carrier's mass is the harmonic mean over directions.", "The distance to the next band is the least at one k-point, among the states within 0.1 eV of the edge.", "The masses are averaged over magnetic domains.", "The moments are held in their order, which a real crystal may have lost at 300 K. Another order, even of nearly the same energy, can halve or double a heavy mass.", "Values are capped at 50 mₑ. A heavier mass is only rough, and the interpolation's noise can make it far too light.", "In reality an actinide's 5f bands are much changed by spin–orbit coupling and by correlation, which are left out, so the figures for any edge that is made of them are only a rough guide.", "The remaining notes are on the crystal's structure and ground state.", "A partly filled 5f shell has several states in r²SCAN, and a calculation can end in one that is up to 0.1 eV per atom above the lowest, with another gap and another ranking of the magnetic orders.", "The ground state's moments on uranium are the spins alone, without the orbital moments that spin–orbit coupling brings. The real moments on uranium, and their order, may be quite different, or they may vanish.", "r²SCAN puts the filled 5f levels of uranium too high and the empty ones too low, so the real gap may be much wider than r²SCAN's.", "r²SCAN+rVV10 can choose the wrong magnetic order, or give one to a crystal that really has none."], "caution": "Some of these results are doubtful; see the notes after them.", "values": {"electron_mass_mₑ": 9.4, "electron_masses_by_direction_mₑ": {"along b": 5.5, "along a": 8.2, "normal to the ab plane": "over 50"}, "electron_density_of_states_mass_mₑ": 9.6, "effective_density_of_conduction_states_at_300_K_per_cm3": 7.4e+20, "distance_to_the_next_conduction_band_of_its_spin_eV": 0.0, "hole_mass_mₑ": 0.96, "hole_masses_by_direction_mₑ": {"along a": 0.62, "along b": 0.66, "normal to the ab plane": "over 50"}, "hole_density_of_states_mass_mₑ": 2.4, "effective_density_of_valence_states_at_300_K_per_cm3": 9.2e+19, "distance_to_the_next_valence_band_of_its_spin_eV": 0.12}, "structure": {"cell": {"a": 7.474, "b": 12.929, "c": 7.775, "beta": 108.63}, "sites": [["K", "2a", 0, 0, 0], ["K", "4g", 0, 0.3249, 0], ["U", "2d", 0, 0.5, 0.5], ["Sn", "4h", 0, 0.1651, 0.5], ["Se", "4i", 0.2592, 0, 0.7085], ["Se", "8j", 0.2242, 0.3442, 0.7062]], "relaxed_in": "r²SCAN+rVV10", "starting_structure": "a calculated one from the Alexandria database"}, "ground_state": {"method": "r²SCAN+rVV10", "program": "dft", "energy_above_hull_meV_per_atom": 0, "magnetic_order": "antiferromagnetic"}, "notes_on_the_results": {"notes": ["Electrons: 5.49 mₑ along b, 8.19 along a and 68 normal to the ab plane, with a harmonic mean of 9.41. Their density-of-states mass, with all bands and valleys, is 9.58 mₑ. At the edge's own wavevector, the next band of its spin lies 0.09 eV higher. Among the states within 0.1 eV of the edge, that vertical distance falls to zero.", "Holes: 0.62 mₑ along a, 0.66 along b and 240 normal to the ab plane, with a harmonic mean of 0.96. Their density-of-states mass, with all bands and valleys, is 2.38 mₑ. At the edge's own wavevector, the next band of its spin lies 0.17 eV lower. Among the states within 0.1 eV of the edge, that vertical distance falls to about 0.12 eV.", "The magnetic cell is twice as large as the crystal's primitive cell. That folds the bands, so the next band can be the same one, brought from another wavevector."], "on_the_method": {"known_error": "We have no test on magnets or on bands as narrow as its electrons', whose masses depend strongly on the functional, and whose real carriers often hop as small polarons."}}, "run_times": {"this_property": ["r²SCAN+rVV10 single point with band energies, 6 runs (24 atoms, 90 k-points, spin-polarised): from 39 s (bands at 2 k-points) to 4.0 min (bands at 320 k-points) on 16 vCPUs, summing to 14 min.", "BoltzTraP2, band interpolation and Boltzmann transport (24 atoms, 18 bands, 568 irreducible k-points): 5 s on 4 vCPUs (AMD EPYC).", "Together these used 3.7 vCPU-hours."]}}